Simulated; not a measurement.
{"formula": "La2ScAg", "space_group": "Imm2", "property": "plasma frequency and Fermi velocity", "method": {"name": "r²SCAN", "program": "The DFT code and BoltzTraP2 26.3.1", "known_error": "In our tests on 28 metals, its plasma frequencies missed the measured ones by 13% in the median and were mostly too high, most of all in the magnets Fe and FeSn, at 1.7 and 2.6 times the measured."}, "notes": ["BoltzTraP2 interpolated the bands from 766 irreducible k-points. The sums over the Fermi surface are at 300 K, without spin–orbit coupling. The plasma frequency is Drude's, unscreened. All electrons are taken to have one mean free path λ, which isn't calculated. Correlations that make electrons heavier are left out."], "values": {"plasma_frequency_eV": 2.95, "rms_fermi_velocity_1e5_m_per_s": 2.8, "resistivity_times_mean_free_path_1e-16_ohm_m2": 17.0, "lowest_plasma_frequency_eV": 2.55, "highest_plasma_frequency_eV": 3.57, "resistivity_times_mean_free_path_along_best_axis_1e-16_ohm_m2": 12.2, "resistivity_times_mean_free_path_along_worst_axis_1e-16_ohm_m2": 21.9}, "structure": {"cell": {"a": 3.71, "b": 5.483, "c": 11.455}, "sites": [["La", "2a", 0, 0, 0], ["La", "2b", 0, 0.5, 0.2134], ["Sc", "2a", 0, 0, 0.4292], ["Ag", "2b", 0, 0.5, 0.7436]], "relaxed_in": "r²SCAN", "starting_structure": "a calculated one from the Alexandria database"}, "ground_state": {"method": "r²SCAN", "program": "dft", "energy_above_hull_meV_per_atom": 56, "magnetic_order": "none"}, "notes_on_the_results": {"notes": ["The plasma frequency is 3.57 eV along b, 2.62 along c and 2.55 along a, with a root mean square of 2.95. On their own k-mesh, these sums have 1.24 states per eV and atom at the Fermi level.", "The resistivity times λ is 12.2 × 10⁻¹⁶ Ω m² along b, 20.4 along c and 21.9 along a, with a harmonic mean of 17.0."]}, "run_times": {"this_property": ["r²SCAN single point with band energies, 4 runs (4 atoms, 432 k-points): from 30 s (bands at 112 k-points) to 57 s (bands at 320 k-points) on 4 vCPUs (Intel Xeon), summing to 3.0 min.", "r²SCAN single point with band energies (4 atoms, 432 k-points, bands at 766 k-points): 20 s on 16 vCPUs (Intel Xeon).", "BoltzTraP2, band interpolation and Boltzmann transport, 3 runs (4 atoms, 4 bands): from 3 s (112 irreducible k-points) to 5 s (766 irreducible k-points) on 4 vCPUs (AMD EPYC), summing to 11 s.", "Together these used 18 vCPU-minutes."]}}